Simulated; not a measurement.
{"formula": "K2HfI2Br4", "space_group": "I4/mmm", "property": "electric field gradients and quadrupole couplings", "method": {"name": "r²SCAN+rVV10", "program": "dft", "known_error": "In our tests on 74 crystals, 83 quadrupole couplings of various elements lay typically 10% from the measured ones, and within 25% four times in five, though small ones can be far off."}, "notes": ["The gradients are for atoms at rest. Vzz is the tensor's principal value of largest size. A coupling is the size of eQVzz/h, for the isotope's tabulated quadrupole moment Q (Stone, IAEA, INDC(NDS)-0833, 2021).", "Spin–orbit coupling is left out, which can move the gradients at and beside Hf and I. In our tests it moved some heavy elements' by next to nothing, and Bi's in Bi₂Se₃ by over half.", "The remaining notes are on the crystal's structure and ground state.", "The gap of a halide in r²SCAN+rVV10 is typically 25 to 35% too narrow, by our tests.", "With spin–orbit coupling a gap in r²SCAN+rVV10 is usually too narrow, so it needn't be nearer the real one than the gap without."], "structure": {"cell": {"a": 7.452, "c": 11.371}, "sites": [["K", "4d", 0, 0.5, 0.25], ["Hf", "2a", 0, 0, 0], ["I", "4e", 0, 0, 0.252], ["Br", "8h", 0.2456, 0.2456, 0]], "relaxed_in": "r²SCAN+rVV10", "starting_structure": "a calculated one from the Alexandria database"}, "values": {"sites": {"K": {"Vzz_1e21_V_per_m2": 0.45, "asymmetry": 0.0, "isotope": "39K", "quadrupole_coupling_size_MHz": 0.663, "highest_NQR_line_MHz": 0.332}, "Hf": {"Vzz_1e21_V_per_m2": 14.8, "asymmetry": 0.0, "isotope": "177Hf", "quadrupole_coupling_size_MHz": 1202, "highest_NQR_line_MHz": 258}, "I": {"Vzz_1e21_V_per_m2": 19.4, "asymmetry": 0.0, "isotope": "127I", "quadrupole_coupling_size_MHz": 322, "highest_NQR_line_MHz": 96.6}, "Br": {"Vzz_1e21_V_per_m2": 11.0, "asymmetry": 0.34, "Vzz_axis": "at right angles to c (towards a neighbouring Hf)", "isotope": "79Br", "quadrupole_coupling_size_MHz": 81.8, "highest_NQR_line_MHz": 41.7}}}, "ground_state": {"method": "r²SCAN+rVV10", "program": "dft", "energy_above_hull_meV_per_atom": 26, "magnetic_order": "none"}, "notes_on_the_results": {"notes": ["By Löwdin's projections, Br's p orbital along the axis of Vzz holds 1.73 electrons, and the two across it 1.86 each on average. These counts move charge from anions to cations, so they compare only between sites with like neighbours, and to about 0.03 electron. In our tests an imbalance of under 0.2 electron followed the gradient poorly."]}, "run_times": {"this_property": ["r²SCAN+rVV10 single point with electric field gradients (9 atoms, 5×5×5 k-mesh): 26 s on 4 vCPUs (Intel Xeon).", "r²SCAN+rVV10 single point (9 atoms, 5×5×5 k-mesh): 31 s on 4 vCPUs (Intel Xeon).", "Together these used 3.8 vCPU-minutes."]}}